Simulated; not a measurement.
{"formula": "GaP0.893As0.107", "space_group": "P6_3mc", "property": "random alloy", "of": {"alloy": "GaP1-xAsx", "x": 0.107}, "method": {"name": "r²SCAN on a special quasirandom cell of 112 atoms, at 0 K and without the entropy of mixing; the gap is HSE06's without spin–orbit coupling, self-consistent on one k-point, plus what a dense mesh adds in the end members, and with degenerate band edges averaged", "program": "The DFT code, and icet 4.0 for the arrangement", "known_error": "In our tests on 14 alloys of tetrahedral semiconductors, the gap (with spin–orbit coupling, where that was calculated) was on average 0.2 eV narrower than the measured one (mostly at low temperature); outside the nitrides the bowing was on average 0.1 eV off, and usually too small; and six alloys' interaction parameters lay on average 0.03 eV from those fitted to phase diagrams, usually above."}, "notes": ["A point with no name holds a band edge of an end member, and in the alloy may lie on a valley's slope.", "The distances are means over each shared site's 4 nearest atoms.", "Coordinates of k are in the reciprocal axes of the conventional cell."], "structure": {"cell": {"a": 3.858, "c": 6.364}, "sites": [["Ga", "2b", "1/3", "2/3", 0], [{"P": 0.893, "As": 0.107}, "2b", "1/3", "2/3", 0.3738]], "relaxed_in": "r²SCAN", "starting_structure": "one between the relaxed GaP and GaAs, both begun in the structure of GaP, which is a calculated one from the Open Quantum Materials Database"}, "values": {"band_gap_eV": 2.08, "band_gap_with_spin_orbit_eV": 2.04, "gap_type": "direct", "valence_top_at": "Γ", "conduction_bottom_at": "Γ", "gaps_to_the_conduction_edge_at_other_points_eV": {"near k = (0.45, 0, 0.33)": 2.16, "M": 2.17}, "end_members_gaps_in_this_structure_eV": {"GaP": 2.17, "GaAs": 1.35}, "mixing_energy_meV_per_atom": 2.3, "interaction_parameter_eV_per_shared_site": 0.049, "formation_energy_eV_per_atom": -0.506, "density_g_per_cm3": 4.27, "volume_Å3_per_atom": 20.5, "volume_above_vegards_law_percent": -0.1, "mean_nearest_neighbour_distances_Å": {"Ga–P": 2.36, "Ga–As": 2.43}}, "ground_state": {"method": "r²SCAN", "program": "dft", "energy_above_hull_meV_per_atom": 12}, "notes_on_the_results": {"notes": ["The gap with spin–orbit coupling is HSE06's, less the 0.04 eV that the coupling takes from r²SCAN's gap in this cell.", "Among measured and predicted phases the hull is of GaP (F-43m) and GaAs (F-43m), and lies 10 meV per atom below the end members in this structure, from which the mixing energy is taken.", "The structure is the supercell's average, in GaP's symmetry, and the atoms lie up to 0.09 Å from its sites. A learned potential took the relaxation's first steps, and DFT finished it.", "The formation energy is relative to α-Ga, black P (measured enthalpies usually start from red P or else from white P, which lies higher) and black As (not its usual form)."]}, "run_times": {"this_property": ["r²SCAN single point, 2 runs (4 atoms): 3 s (600 k-points) and 4 s (144 k-points, spin-polarised) on 4 vCPUs.", "r²SCAN relaxation (4 atoms, 144 k-points, 4 steps): 3 s on 4 vCPUs (Intel Xeon 6975P-C).", "r²SCAN single point with band energies, 3 runs (4 atoms, 144 k-points): from 8 s (bands at 88 k-points) to 8 s (bands at 15 k-points) on 4 vCPUs, summing to 24 s.", "The learned potential PET-MAD, first guess at the structure, which DFT may not use (4 atoms): 12 s on 4 vCPUs (AMD EPYC).", "r²SCAN single point, 4 runs (4 atoms): from 7 s (144 k-points, spin-polarised) to 15 s (224 k-points) on 4 vCPUs (Intel Xeon), summing to 39 s.", "r²SCAN relaxation (4 atoms, 320 k-points, 4 steps): 7 s on 4 vCPUs (Intel Xeon).", "r²SCAN relaxation (112 atoms, 2×2×2 k-mesh, 4 steps): 1.8 min on 16 vCPUs (Intel Xeon).", "r²SCAN single point with band energies, 4 runs (4 atoms): from 4 s (28 k-points, bands at 3 k-points) to 7 s (320 k-points, bands at 128 k-points) on 4 vCPUs (Intel Xeon), summing to 22 s.", "r²SCAN single point with band energies (112 atoms, 1 k-point, bands at 10 k-points): 1.9 min on 16 vCPUs (Intel Xeon).", "The learned potential PET-MAD, relaxations of the shaken end members, with the choice of their supercell (112 atoms): 56 s on 4 vCPUs (AMD EPYC).", "HSE06 single point with band energies, 4 runs (4 atoms, bands at 3 k-points): from 8 s (28 k-points) to 34 s (196 k-points) on 16 vCPUs, summing to 80 s.", "icet and the learned potential PET-MAD, search for a special quasirandom structure, and its relaxation to start DFT from (112 atoms): 41 s on 4 vCPUs (AMD EPYC).", "r²SCAN+SOC single point with band energies, 2 runs (4 atoms, 28 k-points, bands at 3 k-points): 10 to 14 s each on 4 vCPUs (Intel Xeon).", "r²SCAN+SOC single point with band energies (112 atoms, 1 k-point, bands at 1 k-point): 4.2 min on 16 vCPUs (Intel Xeon).", "HSE06 single point with unfolded bands (112 atoms, 1 k-point, bands at 3 k-points): 28 min on 32 vCPUs (Intel Xeon).", "Together these used 17 vCPU-hours.", "Its runs, timed or not, include those on its pure end members."]}}